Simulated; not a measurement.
{"formula": "PdSe2", "space_group": "Pbca", "property": "electron–phonon coupling and superconductivity", "method": {"name": "An attempt at harmonic phonons and their coupling to the electrons by linear response in r²SCAN, without spin–orbit coupling", "program": "dft", "known_error": "In our tests on 39 superconductors it gave 0.3 to 5.5 times the measured transition temperature, and typically 1.3 times, on 20 its λ was typically 1.5 times the value inferred from experiment, and a few metals that hardly superconduct, or don't, got transitions of up to 12 K."}, "notes": ["The run wasn't on the structure given, but on the one to which it relaxes again in r²SCAN without dispersion forces.", "The remaining notes are on the crystal's structure and ground state.", "A real form can lie above another if it is made at high pressure or temperature. DFT can also misrank two forms, as r²SCAN puts rutile above anatase, and hcp Co above bcc."], "caution": "The crystal's structure or ground state is in some doubt; see the notes after the results.", "structure": {"cell": {"a": 5.772, "b": 5.898, "c": 7.707}, "sites": [["Pd", "4a", 0, 0, 0], ["Se", "8c", 0.1116, 0.1186, 0.4063]], "relaxed_in": "r²SCAN+rVV10", "starting_structure": "a measured one from the Crystallography Open Database"}, "values": {"electron_phonon_coupling_lambda": null, "superconducting_temperature_K": null}, "ground_state": {"method": "r²SCAN+rVV10", "program": "dft", "energy_above_hull_meV_per_atom": 9, "magnetic_order": "none"}, "notes_on_the_results": {"notes": ["No value is given. On its mesh of k-points, and without spin–orbit coupling, r²SCAN gives it a gap of about 0.4 eV, so the linear response wasn't started. The crystal may be a semiconductor, or a semimetal whose small pockets that mesh misses.", "The remaining notes are on the crystal's structure and ground state.", "The crystal lies 9 meV per atom above another structure of this formula, one built by analogy with a form of PtSe₂, in space group P-3m1.", "The ground state's bands, in r²SCAN+rVV10, touch or overlap only slightly, and that functional can close a real gap."]}, "run_times": {"this_property": ["r²SCAN single point, 2 runs (12 atoms): 12 s (36 k-points) and 42 s (192 k-points) on 4 vCPUs (Intel Xeon).", "r²SCAN relaxation, 2 runs (12 atoms): 22 s (150 k-points, 2 steps) and 28 s (72 k-points, 8 steps) on 16 vCPUs.", "Together these used 17 vCPU-minutes."]}}